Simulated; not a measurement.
{"kind": "a ferroelectric domain wall's energy and its barrier to moving", "material": "Hf₀.₅Zr₀.₅O₂ (ordered, in planes that alternate along c)", "phase": "the polar orthorhombic phase (Pca2₁), with its long axis a, its polar and spacer layers of oxygen stacked along b, and its polar axis c. Its non-polar parent is taken as the cubic fluorite", "condition": "a bulk crystal strained across its polar axis, by −1% in both directions, with c relaxed, as in a film", "wall": "180° wall on (010), with the tetragonal pattern reversed and the polar layers in register, which is locally Pbca", "domains": "B is A under the operation (a,b,−c) about a cation's site of the cubic fluorite. The tetragonal pattern is the oxygen columns' alternating shift along a.", "route": "As the wall moves, the threefold oxygens pass through the cations' plane, into the next tetrahedron along c. A layer that is half switched shears towards the monoclinic phase, and isn't counted as a form of this wall.", "method": "Plane-wave PAW DFT at 0 K, with no applied field and no zero-point energy, in our DFT code, whose builds are named with the runs below. The main method is r²SCAN+rVV10, on whose forces the structures were relaxed. The periodic cell has 132 sites and two walls, and is 55 Å long. Its first two vectors are the single domain's, and its third was free, under that domain's own stress, so that the energies are enthalpies. The two domains were joined at a plane and relaxed, from 1 start. The learned potential PET-MAD then relaxed 15 shaken or shifted copies of one wall, and found no other low form that passed our tests, which bar a sheared one. The step is a climbing elastic band of 9 images, on which one wall moves by 4.99 Å to its next like place, everywhere at once. PET-MAD relaxed 4 starting paths, and DFT 1 of them, with steps that the potential proposed. The barrier counts from the wall's own form, and a band can pass a monoclinic layer that lies lower than its images show. For those starts and steps, a rough term for long-range electric fields was added to the potential. All that was done again in r²SCAN and PBEsol, each from its own relaxed crystal. The values in LDA and HSE06 are single points on the main method's structures, stretched to each one's own lattice, which tend to agree better than separate relaxations would. Our DFT code's energies are on a 4×4×1 k-mesh through Γ, where the relaxations had it shifted, at a cutoff of 540 eV (510 in HSE06). Its search for lower electronic states was on for each of those points, which were closed shells, without spin. A real wall moves far more easily, by small nuclei and with the help of heat.", "numerical_checks": "In a few early wurtzites and PbTiO₃, VASP's wall energies and barriers on the same structures lay within 3% of these. In 19 walls a search three times as wide changed no energy by over 0.1%, and lowered no barrier by over 3.4 mJ/m² (7%). In short cells of 17 wurtzites and PbTiO₃ the RPA's wall energies lay 3 to 14% over r²SCAN's, and its barriers within 9%. In AgI, CuI and CuBr its energies were 25 to 290% higher, and its barriers up to 41%. In nine fluorites its energies lay within 3%, but for the Pbca wall's, which were about 10 mJ/m² (35 to 71%) lower, and its barriers were up to 54% higher. In longer cells GaN's values moved by under 1%, and the energy and barrier of PbTiO₃'s 90° wall by 1.5 and 11%.", "series": ["The 180° wall on (010), with the tetragonal pattern reversed and the polar layers in register, which is locally Pbca, moving so that the threefold oxygens pass through the cations' plane, into the next tetrahedron along c, in bulk Hf₀.₅Zr₀.₅O₂ (ordered, in planes that alternate along c) that is strained across its polar axis, changing the biaxial strain"], "lab_check": "No measured wall energy, barrier or binding energy was found for HfO₂ or ZrO₂, so these values are unchecked. Of the first twelve 180° walls calculated in Hf₀.₅Zr₀.₅O₂, the main method's lowest is the one that is locally Pbca, which is the one that has been imaged (PMC8814215). That is a weak test, since earlier calculations agree. A preprint's line scans find more La at two of HfO₂'s walls than in the domains (arXiv:2603.15041), and our mark, set beforehand, was that La paired with a vacancy binds by over 0.05 eV at more than half of the walls. It does so at four of the six that were calculated, one of them by only 0.07 eV, and the other two give no binding, since the vacancy hops. That too is weak, as it tests only a sign, and our rule for telling a hop was settled after those runs.", "wall_energy_mJ_per_m2": {"r²SCAN+rVV10": -50.1, "r²SCAN": -40.4, "PBEsol": -41.8, "LDA": -47.5, "HSE06": -33.9}, "barrier_to_one_step_mJ_per_m2": {"r²SCAN+rVV10": 198.3, "r²SCAN": 203.9, "PBEsol": 197.9, "LDA": 214.3, "HSE06": 229.9}, "agreement": "The methods agree on the sign of the wall's energy, and span 32% of the largest value. The methods agree on the sign of the barrier, and span 14% of the largest value.", "frame": "The wall lies in the xy plane, with the domain A above it and B below, and a step moves it upwards, so that B grows. From the non-polar parent, A's cations are shifted against its anions towards +x, and B's towards −x, and at a 90° wall both towards +z as well. A row is a line of atoms along x.", "in_r²SCAN+rVV10": {"single_domain": {"lattice_Å": {"a": 5.198, "b": 4.989, "c": 5.096}, "tensile_stress_GPa": {"a": -5.0, "b": -4.9, "c": 0.0}, "change_of_polarisation_as_the_wall_passes_by_Berry_phases_µC_per_cm2": 132.9}, "expansion_across_the_wall_pm": -3, "offset_of_A's_cation_lattice_from_B's_along_x_and_y_pm": [-8, 0], "rows_across_the_wall": {"columns": "element, height above the wall (Å), shift along x (Å) from the middle of its four cations in the cubic parent", "rows": ["O -7.5 0.591", "O -7.5 0.593", "O -5.0 0.002", "O -5.0 0.001", "O -2.5 0.615", "O -2.5 0.626", "O 0.0 0.015", "O 0.0 -0.015", "O 2.5 -0.626", "O 2.5 -0.615", "O 5.0 -0.001", "O 5.0 -0.001", "O 7.5 -0.592", "O 7.5 -0.590"]}, "bonds_and_charges": {"about": "An ion's neighbours are the counter-ions within 1.27 times the mean of its three shortest bonds.", "in_a_domain": {"O": {"least_and_most_Bader_charge": [-1.36, -1.34]}, "Hf": {"ions_by_number_of_neighbours": {"7": 2}, "shortest_mean_longest_bond_Å": [2.022, 2.135, 2.218], "least_and_most_Bader_charge": [2.73, 2.73]}, "Zr": {"ions_by_number_of_neighbours": {"7": 2}, "shortest_mean_longest_bond_Å": [2.023, 2.15, 2.232], "least_and_most_Bader_charge": [2.69, 2.69]}}, "within_2.9_Å_of_the_wall": {"O": {"least_and_most_Bader_charge": [-1.36, -1.34]}, "Hf": {"ions_by_number_of_neighbours": {"7": 2}, "shortest_mean_longest_bond_Å": [2.023, 2.133, 2.204], "least_and_most_Bader_charge": [2.73, 2.73]}, "Zr": {"ions_by_number_of_neighbours": {"7": 2}, "shortest_mean_longest_bond_Å": [2.023, 2.149, 2.219], "least_and_most_Bader_charge": [2.69, 2.69]}}, "the_same_at_the_top_of_the_step": {"Hf": {"ions_by_number_of_neighbours": {"6": 1, "7": 2}, "shortest_mean_longest_bond_Å": [1.996, 2.123, 2.212], "least_and_most_Bader_charge": [2.71, 2.73]}, "Zr": {"ions_by_number_of_neighbours": {"6": 1, "7": 2}, "shortest_mean_longest_bond_Å": [1.997, 2.138, 2.225], "least_and_most_Bader_charge": [2.67, 2.69]}, "O": {"least_and_most_Bader_charge": [-1.36, -1.33]}}}, "step": {"wall's_area_in_the_cell_Å2": 26.5, "images'_energies_meV": [0, 9, 32, 159, 327, 27, 328, 189, 42, 9, 0], "share_of_the_step's_dipole_by_formal_charges": [0.0, 0.01, 0.03, 0.11, 0.27, 0.5, 0.73, 0.87, 0.97, 0.99, 1.0], "furthest_move": "O, by 1.22 Å", "order": "The cell's 2 moving rows go partly out of step."}}, "in_r²SCAN": {"lattice_Å": {"a": 5.213, "b": 5.0, "c": 5.11}, "tensile_stress_GPa": {"a": -4.8, "b": -4.8, "c": 0.0}, "change_of_polarisation_as_the_wall_passes_by_Berry_phases_µC_per_cm2": 135.1}, "in_PBEsol": {"lattice_Å": {"a": 5.19, "b": 4.983, "c": 5.09}, "tensile_stress_GPa": {"a": -4.8, "b": -4.7, "c": 0.0}, "change_of_polarisation_as_the_wall_passes_by_Berry_phases_µC_per_cm2": 132.8}, "band_edges": {"about": "On the k-mesh, with the potentials lined up in the middles of the domains.", "r²SCAN+rVV10": {"gap_of_a_single_domain_eV": 4.527, "gap_of_the_cell_with_walls_eV": 4.49, "shifts_of_its_valence_and_conduction_edges_eV": [-0.01, -0.05]}, "HSE06": {"gap_of_a_single_domain_eV": 5.645, "gap_of_the_cell_with_walls_eV": 5.608, "shifts_of_its_valence_and_conduction_edges_eV": [-0.01, -0.05]}}, "structure_in_r²SCAN+rVV10": {"about": "The atoms within 5.5 Å of the plane where the domains were joined, in Å.", "cell": [[5.096, 0.0, 0.0], [0.0, 5.198, 0.0], [0.001, 0.0, 54.808]], "atoms": ["O 1.310 1.362 -4.760", "O 3.874 1.233 -4.763", "O 1.309 3.964 -5.192", "O 3.873 3.829 -5.189", "Hf 0.044 2.770 -3.826", "Zr 2.592 -0.171 -3.818", "O -0.619 1.921 -2.108", "O 1.919 0.633 -2.080", "O -0.606 4.519 -2.862", "O 1.929 3.235 -2.886", "Hf 0.027 0.177 -1.142", "Zr 2.574 2.424 -1.148", "O 1.283 1.361 0.228", "O 3.848 1.240 0.230", "O 1.254 3.839 -0.234", "O 3.818 3.960 -0.232", "Hf -0.022 2.777 1.138", "Zr 2.527 -0.175 1.145", "O 0.612 1.920 2.858", "O 3.173 0.636 2.883", "O 0.624 4.521 2.104", "O 3.182 3.232 2.077", "Hf -0.039 0.171 3.822", "Zr 2.509 2.429 3.815", "O 1.229 1.230 5.185", "O 3.792 1.365 5.188", "O 1.228 3.832 4.759", "O 3.792 3.961 4.756"]}, "run_times": ["r²SCAN+rVV10 relaxation of the unit cell in our DFT code, with starts or steps proposed by the learned potential PET-MAD, and its Berry phases, 2 runs (12 atoms): 55 to 88 s each on 8 vCPUs (AMD EPYC).", "r²SCAN+rVV10 relaxations and elastic bands of a clean wall in our DFT code, with starts or steps proposed by the learned potential PET-MAD and a rough term for long-range fields (132 atoms): 5,108 s on 16 vCPUs (AMD EPYC).", "r²SCAN+rVV10 single points in our DFT code, with a search for lower electronic states (132 atoms): 1,147 s on 16 vCPUs (AMD EPYC).", "LDA relaxation of the unit cell in our DFT code, with starts or steps proposed by the learned potential PET-MAD, and its Berry phases, 2 runs (12 atoms): 55 to 106 s each on 8 vCPUs (AMD EPYC).", "LDA single points in our DFT code, with a search for lower electronic states (132 atoms): 314 s on 16 vCPUs (AMD EPYC).", "HSE06 relaxation of the unit cell in our DFT code, with starts or steps proposed by the learned potential PET-MAD, 2 runs (12 atoms): 60 to 95 s each on 8 vCPUs (AMD EPYC).", "HSE06 single points in our DFT code, with a search for lower electronic states (132 atoms): 133 s on one H200.", "r²SCAN relaxation of the unit cell in our DFT code, with starts or steps proposed by the learned potential PET-MAD, and its Berry phases, 2 runs (12 atoms): 61 to 98 s each on 8 vCPUs (AMD EPYC).", "r²SCAN relaxations and elastic bands of a clean wall in our DFT code, with starts or steps proposed by the learned potential PET-MAD and a rough term for long-range fields (132 atoms): 6,104 s on 16 vCPUs (AMD EPYC).", "r²SCAN single points in our DFT code, with a search for lower electronic states (132 atoms): 1,140 s on 16 vCPUs (AMD EPYC).", "PBEsol relaxation of the unit cell in our DFT code, with starts or steps proposed by the learned potential PET-MAD, and its Berry phases, 2 runs (12 atoms): 62 to 103 s each on 8 vCPUs (AMD EPYC).", "PBEsol relaxations and elastic bands of a clean wall in our DFT code, with starts or steps proposed by the learned potential PET-MAD and a rough term for long-range fields (132 atoms): 4,173 s on 16 vCPUs (Intel Xeon).", "PBEsol single points in our DFT code, with a search for lower electronic states (132 atoms): 386 s on 16 vCPUs (AMD EPYC)."]}